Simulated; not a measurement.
{"step": "Mo(N(CH3)2)3* → Mo(N(CH3)2)2* + N(CH3)2*", "face": "Mo(110)", "about": "Part of a network of reactions for the thermal atomic layer deposition of Mo on itself. The slab was cut from the crystal at rev-vdW-DF2's lattice (a = 3.149 Å), and is 6.7 Å thick, with its lowest 50% of atoms held. In rev-vdW-DF2's tests of this slab with Cl, CO and an adatom, a finer k-mesh than the energies' moved an energy of adsorption by up to 0.03 eV (1.5%), a wider cell (where the site was the same) by 0.02 eV (0.8%), and more held layers by 0.02 eV (0.9%), where the percentages are of those energies' mean size. ", "method": "Plane-wave PAW DFT in our DFT code. rev-vdW-DF2 made the structures and vibrations, from starts that learned potentials proposed, and r²SCAN+rVV10, optB88-vdW and RPBE are single points on those structures. optB88-vdW is close kin to rev-vdW-DF2, so their agreement shows little, and RPBE has no dispersion, so it binds large fragments too weakly. A star marks what is adsorbed. Each fragment is alone in its cell on a clean face, where a film that grows is crowded and rough. Energies are electronic, with no zero-point energy unless they say so. The slab is Mo100, with its lowest 50 atoms held, in a cell of 1.75 nm² by 25 Å, with a dipole correction. Its k-mesh is 2×2 shifted for structures and 3×3 for energies, which are extrapolated from a Gaussian smearing of 0.2 eV. Each energy had a search for lower electronic states. rev-vdW-DF2's also tested for a magnet, and the other methods have spin only where it found one. Wavenumbers are with the slab held still, so by the reduced mass the stretch of a bond to one of its atoms is too low, by up to about half where that atom is much the lighter. Reactants and products are each at their lowest found, and apart, from runs that aren't among those timed here. Atoms count as bonded within 1.22 times the sum of their covalent radii plus 0.1 Å, and hollows of different stacking aren't told apart.", "search": "The learned potential PET-MAD began 18 scans and 40 guesses with the bonds half made, and refined the lowest, which it also tried at 24 other places. Another learned potential climbed from 32 copies of the lowest tops. DFT tried 3 of the lowest paths, and a lower one may exist. Moves between sites and conformers are taken to be faster than the step. One calculator jumped between all these structures, which is the likely cause of any warning on its trajectory's energy.", "known_errors": ["Against 15 barriers of small molecules on Ru, Rh, Ir and NiAl, derived from measurements (three are those of functionals that match molecular beams, one of them RPBE), the mean absolute error was 0.41 eV (46% of the mean size) in rev-vdW-DF2, 0.50 (55%) in r²SCAN+rVV10, 0.35 (39%) in optB88-vdW and 0.16 (18%) in RPBE. On average rev-vdW-DF2 put the 7 from the gas 0.56 eV (77%) too low, the 5 splittings on the surface 0.29 eV (31%) too low and the 3 recombinations 0.28 eV (22%) too high. In rev-vdW-DF2, 29 differences between them of over 0.2 eV (0.87 on average) were 58% off, and 86% had the right sign. So rev-vdW-DF2 missed our pass mark (0.2 eV and 25%, with differences under 50% off and 85% right in sign). RPBE met it. Trends between faces are barely tested. No measured case had a halogen, a precursor or a large ligand, or was on Mo or a silicide.", "In all 26 whole reactions that were checked against tabulated enthalpies (of metal halides, carbonyls and RuO₄), all four methods put the way from the gaseous precursor to the film too far uphill, by a mean 1.6 to 1.9 eV a molecule (47% to 57% of the mean size). Their spread doesn't show this error, and how it's shared among the steps is unknown.", "A random 162 steps were searched again on PET-MAD alone, about three times as hard and from another seed. In rev-vdW-DF2 its top was over 0.1 eV lower (about 14% of a typical barrier) in 24, and that much higher in 11. Only 10 of the lower ones were converged saddles that lead to the products, and those were at most 0.5 eV lower.", "As a test of the program alone, VASP made r²SCAN+rVV10 single points on the same structures for 1099 steps of smaller fragments without spin. Its barriers differed from our DFT code's by a mean 0.004 eV (0.6% of their mean size), and by at most 0.03."], "outcome": "The top is a saddle that was converged on DFT's forces, with a negative curvature along its mode. DFT relaxations from its two sides gave the structures before and after it. Those could stop at 0.05 eV/Å, so either may be a shelf and no true minimum.", "top_above_the_reactants_eV": {"rev-vdW-DF2": 0.54, "r²SCAN+rVV10": 0.54, "optB88-vdW": 0.54, "RPBE": 0.5, "range": "0.04 eV, 8% of their mean size (0.00 eV without RPBE)"}, "reaction_energy_eV": {"rev-vdW-DF2": -0.82, "r²SCAN+rVV10": -0.87, "optB88-vdW": -0.78, "RPBE": -0.64, "range": "0.23 eV, 30% of their mean size (0.09 eV without RPBE)", "signs": "agree"}, "rates": {"about": "By transition-state theory, at kT/h over the highest in free energy of the top and the two sides, with no tunnelling, diffusion or count of equivalent paths. Where two fragments meet, a constant is per site, and is to be multiplied by both coverages. The adsorbate's atoms vibrate harmonically on a rigid slab, with imaginary modes and those under 50 cm⁻¹ raised to that, which understates the entropy of what is loosely bound.", "°C": [200, 300, 400], "forward": {"rev-vdW-DF2_zero_point_change_to_the_top_eV": -0.04, "rev-vdW-DF2_prefactor_over_the_top_at_300_°C_per_s": "5.7e+12", "log10_rate_constant_per_s": {"rev-vdW-DF2": [7.4, 8.4, 9.0], "r²SCAN+rVV10": [7.3, 8.3, 9.0], "optB88-vdW": [7.3, 8.3, 9.0], "RPBE": [7.8, 8.7, 9.3], "range": [0.5, 0.4, 0.3], "range_without_RPBE": [0.1, 0.1, 0.0]}}, "backward": {"rev-vdW-DF2_zero_point_change_to_the_top_eV": 0.0, "rev-vdW-DF2_prefactor_over_the_top_at_300_°C_per_s": "1.1e+13", "log10_rate_constant_per_s": {"rev-vdW-DF2": [-1.5, 1.1, 2.9], "r²SCAN+rVV10": [-2.1, 0.5, 2.4], "optB88-vdW": [-1.1, 1.4, 3.1], "RPBE": [0.8, 3.0, 4.5], "range": [2.9, 2.5, 2.1], "range_without_RPBE": [1.0, 0.9, 0.7]}}}, "in_rev-vdW-DF2": {"apart": {"Mo(N(CH3)2)3*": "Mo to 4 Mo; N to 1 Mo (×2)", "Mo(N(CH3)2)2*": "Mo to 4 Mo; N to 1 Mo (×2)", "N(CH3)2*": "N to 2 Mo"}, "along_the_path": {"before": {"eV_against_the_top_on_the_structures_mesh": -0.53, "parting_Mo1–N24_Å": 2.18, "bonded": "Mo to 4 Mo; N to 1 Mo (×2)"}, "top": {"eV_against_the_top_on_the_structures_mesh": 0.0, "parting_Mo1–N24_Å": 2.9, "bonded": "Mo to 4 Mo; N to 1 Mo (×2)"}, "after": {"eV_against_the_top_on_the_structures_mesh": -0.54, "parting_Mo1–N24_Å": 3.69, "bonded": "Mo to 4 Mo; N to 1 Mo; N to 2 Mo"}}, "at_the_top": {"bonds_to_the_slab_Å": {"Mo1–Mo(s)": [2.43, 2.67, 2.91, 2.93], "N15–Mo(s)": [2.17], "N24–Mo(s)": [2.08]}, "own_bonds_Å": {"Mo1–N6": 2.0, "C2–N6": 1.46, "N6–C7": 1.45, "Mo1–N15": 2.13, "C11–N15": 1.48, "N15–C16": 1.48, "C20–N24": 1.47, "N24–C25": 1.47}, "bader_charge_e": -0.55, "bader_charges_e": {"Mo1": 0.81, "C2": 0.33, "N6": -1.06, "C7": 0.34, "C11": 0.28, "N15": -1.08, "C16": 0.3, "C20": 0.3, "N24": -1.07, "C25": 0.3}, "work_function_eV": {"clean": 4.84, "with_it": 3.92}, "d_band_centre_of_the_bonded_atoms_when_clean_eV": -0.2, "largest_move_of_a_slab_atom_Å": 0.17, "wavenumbers_cm-1": "170i 39 63 72 76 94 115 119 149 165 168 186 199 210 219 237 247 252 261 265 271 281 289 308 316 343 457 492 500 516 889 902 922 985 989 1026 1040 1049 1051 1087 1089 1093 1099 1104 1133 1170 1171 1215 1355 1359 1374 1378 1379 1382 1397 1397 1400 1410 1416 1418 1424 1425 1428 1434 1439 1450 2797 2847 2853 2854 2856 2866 2881 2891 2905 2910 2918 2923 2934 2936 2968 2979 2981 2998", "structure_Å": "Mo1 0.00 0.00 2.04; C2 -1.64 -1.32 4.25; H3 -2.02 -1.82 3.34; H4 -1.15 -2.08 4.89; H5 -2.50 -0.92 4.81; N6 -0.71 -0.26 3.89; C7 -0.18 0.41 5.07; H8 -0.99 0.90 5.65; H9 0.32 -0.30 5.74; H10 0.54 1.19 4.78; C11 2.79 -0.38 3.11; H12 3.77 -0.90 3.04; H13 2.91 0.63 2.70; H14 2.51 -0.32 4.17; N15 1.77 -1.14 2.34; C16 1.57 -2.42 3.04; H17 0.73 -2.98 2.60; H18 2.48 -3.05 2.97; H19 1.35 -2.25 4.11; C20 -1.23 3.09 2.89; H21 -0.25 3.31 2.43; H22 -1.79 4.03 3.02; H23 -1.03 2.68 3.90; N24 -1.98 2.12 2.09; C25 -3.18 1.74 2.85; H26 -2.89 1.29 3.81; H27 -3.77 0.97 2.30; H28 -3.82 2.62 3.04; Mo(s) -0.85 -1.17 0.09; Mo(s) -1.68 1.46 0.13; Mo(s) 1.91 -1.16 0.17; Mo(s) 1.02 1.43 0.02"}}, "notes": ["Whatever has over nine atoms other than H is in a wider cell than the rest. Each energy is taken against its own cell's clean slab."], "run_times": ["a search for a fragment's poses with the learned potential PET-MAD (128 atoms): 837 s on 16 vCPUs (AMD EPYC).", "a search for a step's saddles with the learned potential PET-MAD (128 atoms): 1,579 s on 16 vCPUs (AMD EPYC).", "rev-vdW-DF2 search for a saddle and its ends in our DFT code, with the learned potential PET-MAD choosing the steps, 2 runs (128 atoms): 709 to 8,363 s each on 16 vCPUs (AMD EPYC).", "rev-vdW-DF2 relaxation of a slab in our DFT code (100 atoms): 112 s on 16 vCPUs (AMD EPYC).", "rev-vdW-DF2 single point on a slab in our DFT code, with a search for lower electronic states, 3 runs (100 to 128 atoms): 64 to 929 s each on 16 vCPUs (AMD EPYC).", "r²SCAN+rVV10 single point on a slab in our DFT code, with a search for lower electronic states, 2 runs (100 to 128 atoms): 253 to 455 s each on 16 vCPUs (AMD EPYC).", "optB88-vdW single point on a slab in our DFT code, with a search for lower electronic states, 2 runs (100 to 128 atoms): 78 to 165 s each on 16 vCPUs (AMD EPYC).", "RPBE single point on a slab in our DFT code, with a search for lower electronic states, 2 runs (100 to 128 atoms): 63 to 128 s each on 16 vCPUs (AMD EPYC).", "searches for saddles and their ends with a learned potential, and not DFT (128 atoms): 23 s on one shared H100.", "rev-vdW-DF2 force constants of an adsorbate by finite differences in our DFT code, 5 runs (128 atoms): 1,510 to 2,249 s each on 16 vCPUs (AMD EPYC)."]}